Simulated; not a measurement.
{"formula": "C10H9N3O4", "space_group": "P-1", "property": "Bader charges", "method": {"name": "r²SCAN+rVV10, with Bader's analysis of the density", "program": "our DFT code", "known_error": "In our tests on over 100 crystals, our DFT code's and VASP's mean charges of an element differed by 0.01 e in the median, and by about 0.3 e at most, in perchlorates, where our DFT code's match a calculation with all the electrons."}, "notes": ["Sites are numbered by element in the order of the structure's list, and are given only where an element's atoms differ by 0.05 e or more.", "A Bader charge is not an oxidation state: in a salt it's usually smaller, and in an alloy it also counts how the atoms share the space.", "Our own script averages the atoms' charges, and gives any maximum of the density on a bond between two like atoms of a non-metal or metalloid to those atoms.", "The remaining notes are on the crystal's structure and ground state.", "In a crystal of molecules, the gap in r²SCAN+rVV10 was typically 35 to 45% narrower than by G₀W₀ in our tests."], "values": {"mean_charges_e": {"C": 0.16, "H": 0.23, "O": -0.63, "N": -0.36}, "charges_of_unlike_sites_e": {"C1": 0.02, "C2": 0.67, "C3": 0.0, "C4": 0.51, "C5": 0.0, "C6": -0.03, "C7": 0.44, "C8": -0.02, "C9": 0.0, "C10": -0.02, "H1": 0.13, "H2": 0.19, "H3": 0.11, "H4": 0.12, "H5": 0.54, "H6": 0.64, "H7": 0.09, "H8": 0.07, "H9": 0.13, "O1": -0.55, "O2": -0.78, "O3": -0.54, "O4": -0.64, "N1": -0.6, "N2": -1.38, "N3": 0.88}, "mean_basin_volumes_Å3": {"C": 9.9, "H": 4.7, "O": 15.6, "N": 10.9}}, "structure": {"cell": {"a": 7.638, "b": 7.843, "c": 8.843, "alpha": 71.05, "beta": 89.16, "gamma": 73.31}, "sites": [["C", "2i", 0.0068, 0.2241, 0.4608], ["C", "2i", 0.0313, 0.1038, 0.7588], ["C", "2i", 0.054, 0.7579, 0.3946], ["C", "2i", 0.0758, 0.6388, 0.6834], ["C", "2i", 0.2012, 0.5961, 0.3975], ["C", "2i", 0.2723, 0.5616, 0.2582], ["C", "2i", 0.2776, 0.4581, 0.5485], ["C", "2i", 0.4107, 0.3994, 0.2712], ["C", "2i", 0.4179, 0.2919, 0.5604], ["C", "2i", 0.4823, 0.2631, 0.4222], ["H", "2i", 0.0469, 0.9151, 0.1366], ["H", "2i", 0.0347, 0.6486, 0.799], ["H", "2i", 0.1178, 0.1037, 0.4578], ["H", "2i", 0.2166, 0.6623, 0.1409], ["H", "2i", 0.2715, 0.387, 0.7953], ["H", "2i", 0.3974, 0.8631, 0.9343], ["H", "2i", 0.4112, 0.8654, 0.5721], ["H", "2i", 0.4646, 0.3753, 0.1635], ["H", "2i", 0.4718, 0.1882, 0.6772], ["O", "2i", 0.0942, 0.2755, 0.0078], ["O", "2i", 0.2615, 0.8963, 0.9252], ["O", "2i", 0.2967, 0.0793, 0.203], ["O", "2i", 0.3841, 0.2307, 0.9766], ["N", "2i", 0.2027, 0.0136, 0.7708], ["N", "2i", 0.2113, 0.4874, 0.685], ["N", "2i", 0.2557, 0.1931, 0.0651]], "relaxed_in": "r²SCAN+rVV10", "starting_structure": "a measured one from the Crystallography Open Database"}, "ground_state": {"method": "r²SCAN+rVV10", "program": "our DFT code", "energy_above_hull_meV_per_atom": 417, "magnetic_order": "none"}, "notes_on_the_results": {"notes": ["The remaining notes are on the crystal's structure and ground state.", "Its volume ends 7% smaller than in the measured structure from which it began. The calculation leaves out thermal and zero-point expansion."]}, "run_times": {"this_property": ["Our DFT code, r²SCAN+rVV10 single point with Bader charges (52 atoms, 100 k-points): 57 s on 16 vCPUs (Intel Xeon)."]}}